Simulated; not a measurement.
{"material": "HfO2 with Si on 6.25% of the cation sites, with the dopants filling adjacent cation planes in turn, normal to the polar phase's b axis, stress-free", "series": ["HfO2 with 2 Si on cation sites, in a cell of 32 formula units, stress-free: the dopants' arrangement changes", "HfO2 with 2 X on cation sites, in a cell of 32 formula units, with the dopants filling adjacent cation planes in turn, normal to the polar phase's b axis, stress-free: the element X changes", "HfO2 with n Si on cation sites, in a cell of 32 formula units, with the dopants filling adjacent cation planes in turn, normal to the polar phase's b axis, stress-free: the number n changes"], "method": "Plane-wave PAW DFT in our DFT code, with static nuclei, in a neutral periodic cell of 32 formula units, Hf30Si2O64. Structures were searched with the learned potential PET-MAD, which also proposed the steps, and relaxed on r²SCAN+rVV10's forces at the k-point (¼, ¼, ¼). Values in r²SCAN, PBEsol and LDA are each relaxed again in that functional, on its own lattice, and HSE06's are single points on the r²SCAN+rVV10 structures. Energies, gaps and charges are taken on four k-points that include Γ, after a search for lower electronic states, which also tries spin in the main method, and in the others if the gap is narrow. A gap is between the last filled and the first empty level there, a defect's included. The smooth cutoff is centred at 570 eV, or 510 eV in HSE06. The cell's edges are free and its angles held. The polar phase's long axis is a, its polar and spacer layers alternate along b, and its polar axis is c. Space groups are those of the pure oxides. The starting state was tested for a plateau by relaxing its atoms further, towards 0.001 eV/Å, and then its cell if they moved, and any fall of over 0.5 meV per formula unit was kept. The reversed states and any minimum on a route weren't tested so. Coordinations are Hoppe's effective ones, with their weighted bond lengths. The dopants' and vacancies' sites aren't searched again in the reversed state, so it can differ in energy. Uniform reversal is a climbing elastic band on which the rows of anions along c are held in step, as is the ions' net shift along a and b. The atoms are otherwise free. A barrier is its top over the starting state. That top wasn't tested for a second unstable direction, so a lower way may lie beside it. The polarisation is half the charge that a reversal moves along c, by Berry phases. Those phases, and the images' and the reversed state's energies, are at (¼, ¼, ¼). The steepest slope is the field along c at which the band's own path would run downhill throughout. Nothing is relaxed in a field, so it only estimates the intrinsic coercive field. Real films switch by nuclei and moving walls, at lower fields.", "known_errors": ["The checks against measurements give mean differences, for r²SCAN+rVV10 unless another method is named. Our marks were set beforehand. A value's is in brackets, and changes between compositions or stresses have to be within 50% of their size, with 80% going the right way.", "The polarisation by the tetragonal route, against spontaneous ones inferred from Y-doped HfO2 films: 12% off on 3 values (mark 20%). This met our marks.", "That polarisation, against √3 times the remanent one of (111) HfO2 films with Ce, Y or Zr: 2.1 times as large on 5 values (mark 20%); the changes are 46% off; 2 of 2 go the right way. This missed our marks. A remanent value counts only the part of a film that is polar and switches.", "The steepest slope of a uniform reversal's energy against its polarisation, on the route where it's least, against the coercive fields along c of (111) HfO2 films with Ce, Y or Zr: 7.7 times as large on 5 values (mark 50%). This missed our marks. Films switch by nuclei and moving walls.", "Barriers have no measured values. Other dopants weren't checked, nor the effects of vacancies or strain.", "VASP's r²SCAN+rVV10 differs by 4% on 22 barriers (of 74 meV per formula unit on average).", "In undoped crystals, on 24 barriers (of 106 meV per formula unit on average), the differences from the RPA are 5% for r²SCAN+rVV10, 7% for r²SCAN, 5% for PBEsol, 9% for LDA and 12% for HSE06.", "The free path is searched twice, the second time harder, and the lower sound one is kept. ", "Our DFT code warns that the Berry phases' mesh is coarse, but 2×2×4 k-points changed 15 polarisations by 0.3% at most.", "Another quasi-random arrangement of the dopants changed 48 uniform barriers by 11% on average, and 37 meV per formula unit at most."], "doubts": ["Some of these results are doubtful; see the notes after them."], "starting_state": {"r²SCAN+rVV10": {"a_b_c_A": [5.253, 4.994, 5.026], "volume_per_cation_site_A3": 32.97, "by_element": {"Si": {"coordination": 4.7, "bond_A": 1.758, "bader_charge_e": 3.29}, "Hf": {"coordination": 6.5, "bond_A": 2.118, "bader_charge_e": 2.73}, "O": {"coordination": 3.1, "bond_A": 2.071, "bader_charge_e": -1.38}}, "mean_anion_shifts_from_fluorite_A": {"tetragonal_along_a": 0.384, "polar_along_c": 0.225, "antipolar_along_c": 0.24}}, "gap_eV": {"r²SCAN+rVV10": 4.94, "HSE06": 6.12}}, "uniform_reversal": {"by the tetragonal structure": {"motion": "The threefold oxygens go back through their fluorite sites, and the same layers end polar.", "barrier_meV_per_formula_unit": {"r²SCAN+rVV10": 2.1, "PBEsol": 6.4, "LDA": 8.2, "HSE06": 0.1}, "HSE06_along_the_band": {"about": "The r²SCAN+rVV10 top is image 11, where the start is 0. HSE06 was run on each inner image whose r²SCAN+rVV10 energy over the start is positive and exceeds 80% of HSE06's at that top, and its highest counts as its top. Its own path wasn't relaxed.", "energy_by_image_meV_per_formula_unit": {"1": 0.1, "11": 0.1, "the band's end": 0.0}}, "polarisation_uC_per_cm2": {"r²SCAN+rVV10": 42.0, "r²SCAN": 30.5, "PBEsol": 43.1, "LDA": 46.3}, "steepest_slope_as_a_field_there_and_back_MV_per_cm": {"r²SCAN+rVV10": [8.5, 8.0], "PBEsol": [8.1, 7.9], "LDA": [10.6, 10.3]}, "reversed_state's_energy_meV_per_formula_unit": {"r²SCAN+rVV10": 0.4, "r²SCAN": 0.4, "PBEsol": 0.6, "LDA": 0.6}, "no_field": "In r²SCAN the band takes another way, or is too irregular for one.", "r²SCAN+rVV10": {"tetragonal_minimum": "yes", "note": "A structure on the way lies below both polar states, so they're only metastable against it.", "anions'_mean_travel_against_the_cations_A": 0.45, "effective_charge_of_an_anion_over_that_travel_e": -1.92, "images": {"charge_switched_uC_per_cm2": [0.0, 6.8, 12.6, 18.6, 24.9, 32.3, 41.6, 51.4, 59.3, 65.3, 71.3, 77.1, 84.0], "energy_meV_per_formula_unit": [0.0, 2.1, -0.6, -7.8, -17.6, -28.7, -34.7, -28.9, -17.8, -7.5, -0.1, 2.5, 0.4], "largest_force_left_eV_per_A": 0.03}}, "top": {"r²SCAN+rVV10": {"a_b_c_A": [5.251, 5.008, 5.029], "volume_per_cation_site_A3": 33.06, "by_element": {"Si": {"coordination": 4.1, "bond_A": 1.714, "bader_charge_e": 3.29}, "Hf": {"coordination": 6.4, "bond_A": 2.115, "bader_charge_e": 2.73}, "O": {"coordination": 3.0, "bond_A": 2.064, "bader_charge_e": -1.38}}, "mean_anion_shifts_from_fluorite_A": {"tetragonal_along_a": 0.373, "polar_along_c": -0.188, "antipolar_along_c": -0.193}}, "gap_eV": {"r²SCAN+rVV10": 4.98, "HSE06": 6.17}}}, "with the layers changing roles": {"motion": "The spacer layers turn polar as the polar ones turn into spacers. Halfway is the Pbcn structure, or the tetragonal one where the antipolar shift vanishes.", "barrier_meV_per_formula_unit": {"r²SCAN+rVV10": 3.5, "r²SCAN": 6.8, "HSE06": 1.0}, "HSE06_along_the_band": {"about": "The r²SCAN+rVV10 top is image 2, where the start is 0. HSE06 was run on each inner image whose r²SCAN+rVV10 energy over the start is positive and exceeds 80% of HSE06's at that top, and its highest counts as its top. Its own path wasn't relaxed.", "energy_by_image_meV_per_formula_unit": {"1": 0.6, "2": 1.0, "3": -1.0}}, "polarisation_uC_per_cm2": {"r²SCAN+rVV10": 37.1, "r²SCAN": 30.6, "PBEsol": 38.2, "LDA": 40.7}, "steepest_slope_as_a_field_there_and_back_MV_per_cm": {"r²SCAN+rVV10": [2.6, 7.1], "r²SCAN": [3.8, 3.5], "PBEsol": [5.1, 7.4], "LDA": [5.8, 9.0]}, "reversed_state's_energy_meV_per_formula_unit": {"r²SCAN+rVV10": -25.1, "r²SCAN": 0.2, "PBEsol": -17.5, "LDA": -16.6}, "antipolar_shift_near_halfway_A": {"r²SCAN+rVV10": 0.01, "r²SCAN": 0.01, "PBEsol": 0.01, "LDA": 0.01}, "r²SCAN+rVV10": {"anions'_mean_travel_against_the_cations_A": 0.395, "effective_charge_of_an_anion_over_that_travel_e": -1.93, "images": {"charge_switched_uC_per_cm2": [0.0, 5.1, 10.5, 16.2, 20.9, 25.6, 31.8, 38.2, 47.3, 54.2, 60.1, 64.0, 69.2, 72.2, 74.2], "energy_meV_per_formula_unit": [0.0, 2.1, 3.5, 1.5, -3.2, -10.0, -17.1, -24.1, -24.5, -22.4, -20.5, -20.5, -22.9, -24.6, -25.1], "largest_force_left_eV_per_A": 0.07}}, "top": {"r²SCAN+rVV10": {"a_b_c_A": [5.251, 5.011, 5.03], "volume_per_cation_site_A3": 33.09, "by_element": {"Si": {"coordination": 4.0, "bond_A": 1.704, "bader_charge_e": 3.29}, "Hf": {"coordination": 6.3, "bond_A": 2.114, "bader_charge_e": 2.73}, "O": {"coordination": 2.9, "bond_A": 2.061, "bader_charge_e": -1.39}}, "mean_anion_shifts_from_fluorite_A": {"tetragonal_along_a": 0.368, "polar_along_c": 0.169, "antipolar_along_c": 0.177}}, "gap_eV": {"r²SCAN+rVV10": 5.02, "HSE06": 6.21}}}, "across the cation planes": {"motion": "The threefold oxygens go on through a plane of cations, by the Pbcm structure. That moves charge the opposite way to the other two routes.", "barrier_meV_per_formula_unit": {"r²SCAN+rVV10": 188.8, "r²SCAN": 255.9, "PBEsol": 182.7, "LDA": 182.5, "HSE06": 213.1}, "polarisation_uC_per_cm2": {"r²SCAN+rVV10": 78.1, "r²SCAN": 83.9, "PBEsol": 77.4, "LDA": 76.9}, "steepest_slope_as_a_field_there_and_back_MV_per_cm": {"r²SCAN+rVV10": [31.3, 19.3], "r²SCAN": [50.0, 19.5], "PBEsol": [29.1, 19.6], "LDA": [30.9, 20.4]}, "reversed_state's_energy_meV_per_formula_unit": {"r²SCAN+rVV10": 7.4, "r²SCAN": 37.6, "PBEsol": 7.6, "LDA": 5.6}, "r²SCAN+rVV10": {"anions'_mean_travel_against_the_cations_A": 0.786, "effective_charge_of_an_anion_over_that_travel_e": -2.05, "images": {"charge_switched_uC_per_cm2": [0.0, 11.0, 23.3, 35.4, 44.1, 60.2, 82.8, 107.9, 129.8, 145.7, 156.3], "energy_meV_per_formula_unit": [0.0, 23.8, 103.0, 135.8, 144.4, 167.6, 188.9, 154.5, 75.5, 22.1, 7.4], "largest_force_left_eV_per_A": 0.07}}, "top": {"r²SCAN+rVV10": {"a_b_c_A": [5.24, 4.944, 4.993], "volume_per_cation_site_A3": 32.34, "by_element": {"Si": {"coordination": 4.9, "bond_A": 1.746, "bader_charge_e": 3.29}, "Hf": {"coordination": 6.1, "bond_A": 2.11, "bader_charge_e": 2.72}, "O": {"coordination": 2.9, "bond_A": 2.057, "bader_charge_e": -1.38}}, "mean_anion_shifts_from_fluorite_A": {"tetragonal_along_a": 0.366, "polar_along_c": 0.639, "antipolar_along_c": 0.567}}, "gap_eV": {"r²SCAN+rVV10": 4.6, "HSE06": 5.65}}}}, "easiest_uniform_route": {"r²SCAN+rVV10": "by the tetragonal structure or with the layers changing roles (within 2 meV)", "PBEsol": "by the tetragonal structure", "LDA": "by the tetragonal structure", "HSE06": "by the tetragonal structure or with the layers changing roles (within 2 meV)"}, "lowest_free_path_found": {"no_result": "The potential's path had no summit for DFT to refine."}, "changes": {"from": "HfO2 with Si on 6.25% of the cation sites, stress-free", "the barrier to uniform reversal by the tetragonal structure, in meV per formula unit": {"r²SCAN+rVV10": -30.9, "PBEsol": -30.2, "LDA": -31.7, "HSE06": -28.4, "methods_agree_on_the_sign": "yes among these, but there is no value in r²SCAN"}, "the barrier to uniform reversal with the layers changing roles, in meV per formula unit": "Not compared, as the two cases' bands pass by different structures halfway.", "the barrier to uniform reversal across the cation planes, in meV per formula unit": {"r²SCAN+rVV10": -2.5, "r²SCAN": 54.9, "PBEsol": -9.3, "LDA": 10.1, "HSE06": -2.4, "methods_agree_on_the_sign": "no"}, "the polarisation that reverses by the tetragonal structure, in μC/cm²": {"r²SCAN+rVV10": -0.6, "r²SCAN": -8.8, "PBEsol": -0.5, "LDA": -0.8, "methods_agree_on_the_sign": "yes"}, "the polarisation that reverses across the cation planes, in μC/cm²": {"r²SCAN+rVV10": -2.9, "r²SCAN": 0.7, "PBEsol": -2.8, "LDA": -2.1, "methods_agree_on_the_sign": "no"}}, "r²SCAN+rVV10_structure_at_the_top_by_the_tetragonal_structure": {"cell_A": [[10.502, 0.0, 0.0], [0.0, 10.016, 0.0], [0.0, 0.0, 10.058]], "fractional_positions": {"Si": "0.9869 0.9961 0.0229; 0.9868 0.9961 0.5229", "Hf": "0.0114 0.2380 0.2823; 0.0114 0.2381 0.7823; 0.9881 0.5063 0.0275; 0.9881 0.5063 0.5275; 0.0062 0.7557 0.2742; 0.0062 0.7557 0.7742; 0.2708 0.0036 0.2797; 0.2708 0.0036 0.7797; 0.2327 0.2416 0.0376; 0.2327 0.2416 0.5376; 0.2547 0.5075 0.2802; 0.2547 0.5075 0.7802; 0.2347 0.7495 0.0245; 0.2346 0.7495 0.5245; 0.4903 0.0098 0.0274; 0.4903 0.0098 0.5274; 0.5118 0.2493 0.2780; 0.5119 0.2493 0.7780; 0.4821 0.5076 0.0294; 0.4821 0.5076 0.5294; 0.5140 0.7413 0.2783; 0.5140 0.7413 0.7783; 0.7655 0.0050 0.2706; 0.7655 0.0050 0.7706; 0.7371 0.2450 0.0181; 0.7371 0.2450 0.5181; 0.7662 0.5086 0.2786; 0.7662 0.5086 0.7786; 0.7344 0.7419 0.0289; 0.7344 0.7419 0.5289", "O": "0.1576 0.1347 0.1903; 0.0900 0.1030 0.4414; 0.1576 0.1347 0.6903; 0.0900 0.1030 0.9414; 0.0750 0.3584 0.1241; 0.1675 0.3488 0.3731; 0.0750 0.3584 0.6241; 0.1675 0.3488 0.8731; 0.1364 0.6282 0.1535; 0.1053 0.6160 0.4008; 0.1364 0.6282 0.6535; 0.1053 0.6160 0.9008; 0.0702 0.8791 0.1045; 0.1746 0.8470 0.3528; 0.0702 0.8791 0.6045; 0.1746 0.8470 0.8528; 0.3978 0.1395 0.1538; 0.3559 0.1418 0.4065; 0.3978 0.1395 0.6538; 0.3559 0.1418 0.9065; 0.3207 0.4046 0.1150; 0.4197 0.4058 0.3609; 0.3207 0.4046 0.6150; 0.4197 0.4058 0.8609; 0.3870 0.6439 0.1525; 0.3561 0.6419 0.4027; 0.3870 0.6439 0.6525; 0.3561 0.6419 0.9027; 0.3241 0.9070 0.1082; 0.4294 0.9009 0.3631; 0.3241 0.9070 0.6082; 0.4294 0.9009 0.8631; 0.6493 0.1108 0.1449; 0.6070 0.1118 0.3962; 0.6493 0.1108 0.6449; 0.6070 0.1118 0.8962; 0.5711 0.3468 0.1070; 0.6695 0.3558 0.3615; 0.5711 0.3468 0.6070; 0.6695 0.3558 0.8615; 0.6379 0.6076 0.1520; 0.6090 0.6106 0.4028; 0.6379 0.6076 0.6520; 0.6090 0.6106 0.9028; 0.5756 0.8500 0.1131; 0.6789 0.8502 0.3626; 0.5756 0.8500 0.6131; 0.6789 0.8502 0.8626; 0.9141 0.1105 0.1265; 0.8481 0.1590 0.3727; 0.9141 0.1105 0.6265; 0.8481 0.1590 0.8727; 0.8256 0.3924 0.1171; 0.9233 0.4066 0.3648; 0.8256 0.3924 0.6171; 0.9233 0.4066 0.8648; 0.8901 0.6347 0.1511; 0.8610 0.6511 0.3983; 0.8900 0.6347 0.6511; 0.8611 0.6511 0.8983; 0.8331 0.8846 0.1225; 0.9308 0.9197 0.3820; 0.8331 0.8846 0.6224; 0.9308 0.9197 0.8820"}}, "notes_on_the_results": {"doubts": ["In r²SCAN+rVV10 the band by the tetragonal structure passes through a structure 35 meV per formula unit below both polar states. The barrier that is given counts from the start, and the climb out of that structure is larger.", "In r²SCAN the band by the tetragonal structure settled on another way than in r²SCAN+rVV10, so its top (5.4 meV per formula unit) isn't counted as this route's barrier."]}, "run_times": ["tighter r²SCAN+rVV10 relaxations of the phases in our DFT code, 5 runs (96 atoms): 65 to 253 s each on 8 vCPUs (AMD EPYC, Intel Xeon).", "one route's r²SCAN+rVV10 relaxations and elastic bands in our DFT code, with starts and steps from PET-MAD, 3 runs (96 atoms): 1,296 to 3,702 s each on 8 vCPUs (AMD EPYC, Intel Xeon).", "a search for paths with PET-MAD, and its r²SCAN+rVV10 saddles in our DFT code, 2 runs: 623 to 984 s each on 16 vCPUs (AMD EPYC, Intel Xeon).", "r²SCAN+rVV10 single points in our DFT code, with a search for lower electronic states and Bader charges (96 atoms): 1,885 s on 8 vCPUs (Intel Xeon).", "the phases, bands and saddle relaxed again in r²SCAN, in our DFT code, with steps from PET-MAD (96 atoms): 6,853 s on 8 vCPUs (Intel Xeon).", "tighter r²SCAN relaxations of the phases in our DFT code (96 atoms): 798 s on 8 vCPUs (Intel Xeon).", "r²SCAN single points in our DFT code, with a search for lower electronic states (96 atoms): 1,056 s on 8 vCPUs (Intel Xeon).", "the phases, bands and saddle relaxed again in PBEsol, in our DFT code, with steps from PET-MAD (96 atoms): 1,398 s on 8 vCPUs (Intel Xeon).", "tighter PBEsol relaxations of the phases in our DFT code (96 atoms): 619 s on 8 vCPUs (Intel Xeon).", "PBEsol single points in our DFT code, with a search for lower electronic states (96 atoms): 407 s on 8 vCPUs (Intel Xeon).", "the phases, bands and saddle relaxed again in LDA, in our DFT code, with steps from PET-MAD (96 atoms): 2,527 s on 8 vCPUs (Intel Xeon).", "tighter LDA relaxations of the phases in our DFT code (96 atoms): 221 s on 8 vCPUs (AMD EPYC).", "LDA single points in our DFT code, with a search for lower electronic states (96 atoms): 313 s on 8 vCPUs (Intel Xeon).", "HSE06 single points in our DFT code, with a search for lower electronic states (96 atoms): 4,639 s on 16 vCPUs (Intel Xeon).", "r²SCAN+rVV10 single points in our DFT code, with a search for lower electronic states and Berry phases (96 atoms): 3,095 s on 8 vCPUs (Intel Xeon).", "r²SCAN single points in our DFT code, with a search for lower electronic states and Berry phases (96 atoms): 6,000 s on 8 vCPUs (Intel Xeon).", "PBEsol single points in our DFT code, with a search for lower electronic states and Berry phases (96 atoms): 771 s on 8 vCPUs (Intel Xeon).", "LDA single points in our DFT code, with a search for lower electronic states and Berry phases (96 atoms): 945 s on 8 vCPUs (Intel Xeon).", "HSE06 single points in our DFT code, with a search for lower electronic states, 3 runs (96 atoms): 20 to 32 s each on one H100."]}